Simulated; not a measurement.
{"formula": "In4Sn2Bi5", "space_group": "C2/m", "property": "plasma frequency and Fermi velocity", "method": {"name": "r²SCAN+rVV10", "program": "The DFT code and BoltzTraP2 26.3.1", "known_error": "In our tests on 28 metals, its plasma frequencies missed the measured ones by 13% in the median and were mostly too high, most of all in the magnets Fe and FeSn, at 1.7 and 2.6 times the measured."}, "notes": ["BoltzTraP2 interpolated the bands from 10859 irreducible k-points. The sums over the Fermi surface are at 300 K, without spin–orbit coupling. The plasma frequency is Drude's, unscreened. All electrons are taken to have one mean free path λ, which isn't calculated. Correlations that make electrons heavier are left out."], "caution": "The crystal's structure or ground state is in some doubt; see the notes after the results.", "values": {"plasma_frequency_eV": 4.77, "rms_fermi_velocity_1e5_m_per_s": 7.89, "resistivity_times_mean_free_path_1e-16_ohm_m2": 18.3, "lowest_plasma_frequency_eV": 4.33, "highest_plasma_frequency_eV": 4.99, "resistivity_times_mean_free_path_along_best_axis_1e-16_ohm_m2": 16.7, "resistivity_times_mean_free_path_along_worst_axis_1e-16_ohm_m2": 21.3}, "structure": {"cell": {"a": 9.415, "b": 8.496, "c": 8.909, "beta": 107}, "sites": [["In", "4i", 0.258, 0, 0.3777], ["In", "4i", 0.3437, 0, 0.06], ["Sn", "4i", 0.2958, 0, 0.7215], ["Bi", "2a", 0, 0, 0], ["Bi", "8j", -0.0233, 0.2345, 0.2922]], "relaxed_in": "r²SCAN+rVV10", "starting_structure": "a calculated one from the Alexandria database"}, "ground_state": {"method": "r²SCAN+rVV10", "program": "dft", "energy_above_hull_meV_per_atom": 101, "magnetic_order": "none"}, "notes_on_the_results": {"notes": ["The plasma frequency is 4.99 eV along [10−1], 4.98 along b and 4.33 at 4° from [101], with a root mean square of 4.77. On their own k-mesh, these sums have 0.43 states per eV and atom at the Fermi level.", "The resistivity times λ is 16.7 × 10⁻¹⁶ Ω m² at 5° from [10−1], 17.6 along b and 21.3 at 2° from [101], with a harmonic mean of 18.3.", "The remaining notes are on the crystal's structure and ground state.", "The crystal's relaxation moved far from the starting structure."]}, "run_times": {"this_property": ["r²SCAN+rVV10 single point with band energies, 17 runs (11 atoms, 147 k-points): from 23 s (bands at 72 k-points) to 2.3 min (bands at 1,853 k-points) on 16 vCPUs, summing to 19 min.", "BoltzTraP2, band interpolation and Boltzmann transport, 4 runs (11 atoms, 8 bands): from 8 s (72 irreducible k-points) to 25 s (1,392 irreducible k-points) on 4 vCPUs, summing to 54 s.", "BoltzTraP2, band interpolation and Boltzmann transport, 2 runs (11 atoms, 8 bands): 42 s (3,705 irreducible k-points) and 7.4 min (10,859 irreducible k-points) on 32 vCPUs (AMD EPYC).", "Together these used 9.5 vCPU-hours."]}}